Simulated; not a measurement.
{"formula": "SrZrO3", "space_group": "P4/mbm", "property": "core-level shift in X-ray photoemission", "of": {"line": "Zr 3d", "reference": "zirconium, in space group 194"}, "method": {"name": "r²SCAN without spin–orbit coupling, with a core electron taken out of one atom in a supercell of 40 atoms, and the valence electrons relaxed (ΔSCF). Our own script subtracts the reference crystal's result", "program": "VASP 6.6.1, with our DFT code and pydefect 0.10.1 for a charged supercell's images", "known_error": "In our tests on 16 lines of oxides with a gap, 11 shifts were 0.4 to 1.5 eV above the measured ones, by 1.1 on average, and the others, which were Ti's and those of the narrow-gap Bi₂O₂Se, were up to 0.8 below them."}, "notes": ["The hole leaves the supercell charged. The screening part includes a correction of +0.59 eV for its periodic images, with the electrons' permittivity of 4.2 to 4.3 that our DFT code gives in r²SCAN.", "Counted from the valence band's top, as the known error's measurements of such crystals are too, a shift tells as much of that top as of the atom's charge. Counted from the Fermi level, as most spectra are, the line would lie higher by up to that top's real distance from the conduction band. The top is r²SCAN's, whose error differs between kinds of state, so a small shift between two crystals with unlike tops may be the functional's.", "A positive shift is a higher binding energy than the reference's. The initial-state part is from the level's depth in the ground state, and the screening part is positive where the hole is screened less well than in the reference. Satellites, vibrations and surfaces are left out.", "The level's depth is from the crystal's own cell, and the screening part from two runs of the supercell with the same settings, with the hole and without. There the hole's atom is a species of its own, and the others may have softer PAW files.", "The reference was calculated at its measured structure.", "The remaining notes are on the crystal's structure and ground state.", "The gap in r²SCAN is typically 20 to 30% too narrow, by our tests."], "values": {"binding_energy_from_the_valence_band_top_eV": 179.07, "binding_energy_shift_eV": 0.27, "initial_state_part_eV": -2.02, "screening_part_eV": 2.29, "counted_from": "the valence band's top", "reference_counted_from": "the Fermi level"}, "structure": {"cell": {"a": 5.775, "c": 4.185}, "sites": [["Sr", "2c", 0, 0.5, 0.5], ["Zr", "2a", 0, 0, 0], ["O", "2b", 0, 0, 0.5], ["O", "4g", 0.1941, 0.6941, 0]], "relaxed_in": "r²SCAN", "starting_structure": "a calculated one from the Open Quantum Materials Database"}, "ground_state": {"method": "r²SCAN", "program": "our DFT code", "energy_above_hull_meV_per_atom": 17, "magnetic_order": "none"}, "notes_on_the_results": {"notes": ["The remaining notes are on the crystal's structure and ground state.", "The crystal's relaxation began in space group Pmc2_1 with 10 atoms in the primitive cell, and ended within 0.03 Å of the higher symmetry of space group P4/mbm.", "The crystal lies 17 meV per atom above another structure of this formula, a measured one (COD 1528398) in space group Pnma."]}, "run_times": {"this_property": ["Our DFT code, r²SCAN DFPT permittivity and Born charges with their ground state (10 atoms, 72 k-points, further k-points of its own for the field's response): 21 s on 16 vCPUs (Intel Xeon).", "pydefect, image-charge correction: 1 s on 4 vCPUs (Intel Xeon).", "Its runs, timed or not, include those on its reference."]}}